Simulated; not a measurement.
{"formula": "Ba2Bi2O2S3", "space_group": "C2/m", "property": "dielectric response", "method": {"name": "r²SCAN perturbation theory for the field, and r²SCAN+rVV10 finite displacements for the vibrations, at 0 K", "program": "dft", "known_error": "In our tests of r²SCAN on salts of Pb or Bi, without spin–orbit coupling, the static permittivity was typically 17% from the measured one and up to 68% (12 crystals), and no electronic permittivity under 10 was compared with a measurement."}, "notes": ["The indices and the reflectance, at normal incidence, hold well below the gap and above the vibrations, and the polarisability is by Clausius and Mossotti's relation. A single permittivity is a mean over directions, and the single index and the reflectance follow from the mean electronic permittivity. The principal indices are listed lowest first, and the birefringence is their spread.", "Tensors have x along a and y in the plane of a and b, and a Born tensor is that of the atom at its site's listed position, with a row for each direction of the field. An element's sites are numbered in the structure's order.", "The listed frequencies are harmonic, at Γ and transverse, with each degenerate set given once. Stability away from Γ wasn't calculated.", "The remaining notes are on the crystal's structure and ground state.", "Without spin–orbit coupling, the gap in r²SCAN+rVV10 of a compound of Pb, Bi or Po can be far wider than the real one, as it is in PbTe and Bi₂Te₃.", "With spin–orbit coupling a gap in r²SCAN+rVV10 is usually too narrow, so it needn't be nearer the real one than the gap without."], "structure": {"cell": {"a": 13.59, "b": 4.06, "c": 9.697, "beta": 124.8}, "sites": [["Ba", "4i", 0.0911, 0, 0.3905], ["Bi", "4i", 0.3139, 0, 0.8697], ["O", "4i", 0.3147, 0, 0.6573], ["S", "2a", 0, 0, 0], ["S", "4i", 0.3581, 0, 0.2723]], "relaxed_in": "r²SCAN+rVV10", "starting_structure": "a calculated one, made by putting other elements into a structure from the Materials Project or the Crystallography Open Database and relaxing it with the learned potential PET-OMat"}, "values": {"static_permittivity": 53.8, "electronic_permittivity": 6.92, "ionic_permittivity": 46.9, "refractive_index": 2.63, "principal_refractive_indices": [2.176, 2.674, 2.981], "birefringence": 0.805, "reflectance_below_the_gap": 0.202, "electronic_polarisability_Å3_per_formula_unit": 34.8, "static_permittivity_tensor": [[17.6, 0, 6.2], [0, 126, 0], [6.2, 0, 18.2]], "electronic_permittivity_tensor": [[6.4, 0, 1.12], [0, 8.89, 0], [1.12, 0, 5.48]], "born_charges_e": [{"site": "Ba", "mean": 2.95, "tensor": [[2.84, 0, 0.46], [0, 2.8, 0], [0.04, 0, 3.22]]}, {"site": "Bi", "mean": 4.43, "tensor": [[3.85, 0, 0.38], [0, 6.35, 0], [0.52, 0, 3.09]]}, {"site": "O", "mean": -2.6, "tensor": [[-2.49, 0, 0.51], [0, -2.31, 0], [0.73, 0, -3.0]]}, {"site": "S1", "mean": -3.31, "tensor": [[-3.07, 0, -0.83], [0, -4.73, 0], [-1.38, 0, -2.14]]}, {"site": "S2", "mean": -3.12, "tensor": [[-2.67, 0, -0.94], [0, -4.47, 0], [-0.59, 0, -2.24]]}], "infrared_active_frequencies_cm-1": [48, 80, 103, 105, 139, 162, 185, 215, 248, 287, 320, 528], "permittivity_that_each_adds": [25.3, 1.41, 13.3, 1.47, 0.98, 1.32, 2.11, 0.0, 0.05, 0.39, 0.24, 0.39], "other_optical_frequencies_cm-1": [47, 71, 78, 79, 112, 124, 144, 167, 240, 291, 301, 569], "highest_polar_longitudinal_frequency_cm-1": 594}, "ground_state": {"method": "r²SCAN+rVV10", "program": "dft", "energy_above_hull_meV_per_atom": 0, "magnetic_order": "none"}, "notes_on_the_results": {"notes": ["Of the 46.9 that the ions add to the mean permittivity, 25.3 comes from the vibration at 48 cm⁻¹ (kinetic energy 49% Bi, 35% Ba and 14% S) and 13.3 from that at 103 cm⁻¹ (72% S and 28% Ba). The polar vibrations' mean frequency, weighted by what each adds and taken over inverse squares, is 60 cm⁻¹.", "The lowest optical vibration's kinetic energy is 84% Bi and 13% Ba, and the highest one's 94% O.", "The structure's symmetry forbids piezoelectricity."]}, "run_times": {"this_property": ["r²SCAN+rVV10 finite-difference Γ-point phonons with their ground state (9 atoms, 81 k-points): 57 s on 16 vCPUs (AMD EPYC).", "r²SCAN DFPT permittivity and Born charges with their ground state (9 atoms, 81 k-points, further k-points of its own for the field's response): 31 s on 16 vCPUs (AMD EPYC).", "Together these used 23 vCPU-minutes."]}}